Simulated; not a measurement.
{"formula": "Ba2ZnSi2O7", "space_group": "C2/c", "property": "electronic permittivity and Born charges", "method": {"name": "HSE06 perturbation theory, with the ions held, on the structure from r²SCAN", "program": "dft", "known_error": "In our tests of HSE06 on 19 crystals without moments, the electronic permittivity was typically 2% from the measured one, and at worst 35% too low."}, "notes": ["The indices and the reflectance, at normal incidence, hold well below the gap and above the vibrations, and the polarisability is by Clausius and Mossotti's relation. A single permittivity is a mean over directions, and the single index and the reflectance follow from the mean electronic permittivity. The principal indices are listed lowest first, and the birefringence is their spread.", "Tensors have x along a and y in the plane of a and b, and a Born tensor is that of the atom at its site's listed position, with a row for each direction of the field. An element's sites are numbered in the structure's order.", "The structure's stability wasn't tested in HSE06.", "The remaining notes are on the crystal's structure and ground state.", "The gap in r²SCAN is typically 20 to 30% too narrow, by our tests."], "values": {"electronic_permittivity": 2.88, "refractive_index": 1.7, "principal_refractive_indices": [1.687, 1.694, 1.71], "birefringence": 0.023, "reflectance_below_the_gap": 0.067, "electronic_polarisability_Å3_per_formula_unit": 16.4, "electronic_permittivity_tensor": [[2.9, 0, -0.04], [0, 2.87, 0], [-0.04, 0, 2.87]], "born_charges_e": [{"site": "Ba", "mean": 2.66, "tensor": [[2.64, -0.05, -0.07], [-0.04, 2.75, 0.02], [-0.06, 0.02, 2.59]]}, {"site": "Zn", "mean": 2.06, "tensor": [[2.23, 0, -0.01], [0, 1.65, 0], [0.01, 0, 2.29]]}, {"site": "Si", "mean": 2.96, "tensor": [[3.04, 0.08, -0.1], [0.16, 2.93, -0.05], [-0.14, -0.05, 2.92]]}, {"site": "O1", "mean": -1.96, "tensor": [[-2.55, 0, 0.75], [0, -1.38, 0], [0.75, 0, -1.96]]}, {"site": "O2", "mean": -1.87, "tensor": [[-1.67, 0, -0.03], [0.05, -1.71, 0.03], [-0.04, 0.11, -2.24]]}, {"site": "O3", "mean": -1.89, "tensor": [[-1.68, 0.04, 0.07], [-0.02, -2.35, -0.07], [0.07, -0.1, -1.65]]}, {"site": "O4", "mean": -1.9, "tensor": [[-2.17, -0.1, -0.24], [-0.05, -1.76, -0.08], [-0.21, -0.02, -1.78]]}]}, "structure": {"cell": {"a": 8.44, "b": 10.74, "c": 8.448, "beta": 111.07}, "sites": [["Ba", "8f", 0.2263, 0.0424, 0.4738], ["Zn", "4e", 0, 0.7416, 0.25], ["Si", "8f", 0.1141, 0.2816, 0.1371], ["O", "4e", 0, 0.3333, 0.25], ["O", "8f", 0.0286, 0.3525, 0.9555], ["O", "8f", 0.1093, 0.1323, 0.1322], ["O", "8f", 0.199, 0.1573, 0.7649]], "relaxed_in": "r²SCAN", "starting_structure": "a measured one from the Crystallography Open Database"}, "ground_state": {"method": "r²SCAN", "program": "dft", "energy_above_hull_meV_per_atom": 0, "magnetic_order": "none"}, "run_times": {"this_property": ["HSE06 single point (24 atoms, 8 k-points): 19 s on 16 vCPUs (AMD EPYC).", "HSE06 DFPT permittivity and Born charges with their ground state (24 atoms, 8 k-points): 5.5 min on 16 vCPUs (AMD EPYC).", "Together these used 93 vCPU-minutes."]}}